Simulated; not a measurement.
{"formula": "Mg2Ge0.943C0.057", "space_group": "Fm-3m", "property": "random alloy", "of": {"alloy": "Mg2Ge1-xCx", "x": 0.057}, "method": {"name": "r²SCAN on a special quasirandom cell of 105 atoms, at 0 K and without the entropy of mixing; the gap is HSE06's without spin–orbit coupling, self-consistent on one k-point, plus what a dense mesh adds in the end members, and with degenerate band edges averaged", "program": "The DFT code, and icet 4.0 for the arrangement", "known_error": "In our tests on 27 semiconductors to which it gave under 1 eV, HSE06 missed the measured gap by 0.2 eV on average."}, "notes": ["In our tests two codes' mixing energies differed by up to 1.3 meV per atom, which here would be 0.07 eV in the interaction parameter.", "The cell holds only 2 C atoms, so it is a rough stand-in for a random alloy, above all for the bowing.", "The distances are means over each shared site's 8 nearest atoms."], "values": {"band_gap_eV": 0.52, "band_gap_with_spin_orbit_eV": 0.46, "gap_type": "indirect", "valence_top_at": "Γ", "conduction_bottom_at": "X", "bowing_at_this_x_eV": 0.8, "end_members_gaps_in_this_structure_eV": {"Mg2Ge": 0.51, "Mg2C": 1.4}, "mixing_energy_meV_per_atom": 22.4, "interaction_parameter_eV_per_shared_site": 1.245, "formation_energy_eV_per_atom": -0.3, "density_g_per_cm3": 3.09, "volume_Å3_per_atom": 21.07, "volume_above_vegards_law_percent": 0.5, "mean_nearest_neighbour_distances_Å": {"Mg–Ge": 2.75, "Mg–C": 2.57}}, "structure": {"cell": {"a": 6.323}, "sites": [["Mg", "8c", 0.25, 0.25, 0.25], [{"Ge": 0.943, "C": 0.057}, "4a", 0, 0, 0]], "relaxed_in": "r²SCAN", "starting_structure": "one between the relaxed Mg2Ge and Mg2C, both begun in the structure of Mg2Ge, which is a measured one from the Crystallography Open Database"}, "ground_state": {"method": "r²SCAN", "program": "dft", "energy_above_hull_meV_per_atom": 32}, "notes_on_the_results": {"notes": ["The gap with spin–orbit coupling is HSE06's, less the 0.06 eV that the coupling takes from r²SCAN's gap in this cell.", "Among measured and predicted phases the hull is of Mg2Ge (Fm-3m), Mg and C, and lies 10 meV per atom below the end members in this structure, from which the mixing energy is taken.", "The structure is the supercell's average, in Mg2Ge's symmetry, and the atoms lie up to 0.49 Å from its sites. A learned potential took the relaxation's first steps, and DFT finished it.", "The formation energy is relative to hcp Mg, diamond Ge and graphite."]}, "run_times": {"this_property": ["The learned potential PET-MAD, first guess at the structure, which DFT may not use, 2 runs (3 atoms): 13 to 15 s each on 4 vCPUs (AMD EPYC).", "r²SCAN single point, 3 runs (3 atoms): from 5 s (5×5×5 k-mesh, spin-polarised) to 7 s (280 k-points) on 4 vCPUs (AMD EPYC), summing to 17 s.", "r²SCAN relaxation (3 atoms, 7×7×7 k-mesh, 2 steps): 5 s on 4 vCPUs (AMD EPYC).", "r²SCAN single point with band energies, 3 runs (3 atoms, 7×7×7 k-mesh): from 2 s (bands at 11 k-points) to 5 s (bands at 72 k-points) on 4 vCPUs (AMD EPYC), summing to 10 s.", "r²SCAN single point, 3 runs (3 atoms): from 4 s (1,024 k-points) to 5 s (280 k-points) on 4 vCPUs (AMD EPYC), summing to 14 s.", "r²SCAN relaxation (3 atoms, 6×6×6 k-mesh, 5 steps): 5 s on 4 vCPUs (AMD EPYC).", "r²SCAN relaxation (105 atoms, 2×2×2 k-mesh, 8 steps): 3.3 min on 16 vCPUs (AMD EPYC).", "r²SCAN single point with band energies, 5 runs (3 atoms): from 3 s (6×6×6 k-mesh, bands at 19 k-points) to 5 s (35 k-points, bands at 2 k-points) on 4 vCPUs (AMD EPYC), summing to 20 s.", "r²SCAN single point with band energies (105 atoms, 1 k-point, bands at 4 k-points): 32 s on 16 vCPUs (AMD EPYC).", "The learned potential PET-MAD, relaxations of the shaken end members, with the choice of their supercell (105 atoms): 54 s on 4 vCPUs (AMD EPYC).", "HSE06 single point with band energies, 4 runs (3 atoms, bands at 2 k-points): from 5 s (35 k-points) to 9 s (6×6×6 k-mesh) on 16 vCPUs (AMD EPYC), summing to 29 s.", "icet and the learned potential PET-MAD, search for a special quasirandom structure, and its relaxation to start DFT from (105 atoms): 56 s on 4 vCPUs (AMD EPYC).", "r²SCAN+SOC single point with band energies, 2 runs (3 atoms, 35 k-points, bands at 2 k-points): 6 s each on 4 vCPUs (AMD EPYC).", "r²SCAN+SOC single point with band energies (105 atoms, 1 k-point, bands at 2 k-points): 1.8 min on 16 vCPUs (AMD EPYC).", "HSE06 single point with unfolded bands (105 atoms, 1 k-point, bands at 2 k-points): 21 min on 32 vCPUs (AMD EPYC).", "Together these used 13 vCPU-hours.", "Its runs, timed or not, include those on its pure end members."]}}